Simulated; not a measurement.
{"material": "Ga0.75Sc0.25N with La on 8.33% of the cation sites, stress-free", "wanted": "its permittivity, stiffness and piezoelectric constants", "series": ["Wurtzites with 4 La on cation sites, in a cell of 48 formula units, stress-free: the host changes", "Ga0.75Sc0.25N with 4 X on cation sites, in a cell of 48 formula units, stress-free: the element X changes", "Ga0.75Sc0.25N with n La on cation sites, in a cell of 48 formula units, stress-free: the number n changes"], "method": "Plane-wave PAW DFT in our DFT code, at 0 K, in a neutral periodic cell of 48 formula units, Ga32Sc12La4N48, with a smooth cutoff centred at 570 eV (510 in HSE06). Structures were searched with the learned potential PET-MAD, and relaxed on the forces of r²SCAN+rVV10. The cations are in one fixed quasi-random arrangement. The cell's a and c are relaxed, and it keeps its hexagonal shape. Values in r²SCAN, PBEsol, LDA and HSE06 are each relaxed again in that functional, on its own lattice. Gaps are between the last filled and the first empty level on four k-points that include Γ, after a search for lower electronic states. Optical permittivities and Born charges are by perturbation theory, on k-points that our DFT code refines. The ions' harmonic response, the stiffness and the Berry phases are by finite differences on a shifted 2×2×2 k-mesh, and in HSE06 on those four points.", "definitions": "Permittivities are relative and at fixed strain, stiffnesses are at fixed field, and piezoelectric constants are the proper ones. All are those of one domain, with no part from moving walls, hopping defects or a change of phase. Axis 3 is c, from a cation to the anion that it bonds along c, and the tensors are averaged about it. d33f = e33/C33 and e31f = e31 − e33·C13/C33 are a clamped film's, kt² = e33²/(e33² + ε₀·ε33·C33), and the sound speed is the longitudinal one at open circuit. The effective polar frequency is that at which one vibration with all the Born charges' strength would give the ions' part of the permittivity. The shifts are means along axis 3, for a field or a strain along it, and linearity is tested only there. Coordinations are Hoppe's effective ones.", "known_errors": ["Mean errors of r²SCAN+rVV10 against measurements at room temperature, with marks that were set beforehand: undoped wurtzites' stiffness, 5% on 15 values (mark 10%); undoped wurtzites' piezoelectric constants, 17% on 6 values (mark 20%); undoped wurtzites' static permittivity, 8% on 5 values (mark 15%); d33 in wurtzite alloys other than AlScN, 57% on 4 values (mark 30%), which misses; their gain in d33, 37% on 6 changes with doping (mark 50%); wurtzites' optical permittivity, 12% on 11 values (mark 10%) and 37% on 5 changes with doping (mark 50%), which misses.", "For GaN alone, the sizes were off by these amounts: static permittivity +0 to +1% (2 values); stiffness −2 to +5% (5 values); optical permittivity +1% (1 value).", "Most alloys' measured values are films' or resonators', and laboratories differ by up to about half, so that error may not all be the method's. Strained films, GaN's piezoelectric constants and hosts other than AlN, GaN and ZnO weren't checked against measurements.", "Against denser k-meshes, in three alloys, the semilocal permittivities, stiffnesses and e33 moved by 0.2% at most, and the shears' e by under 2%.", "In 8 polar cells VASP, along our DFT code's patterns of shifts, differed on average by 12.6% in the ions' part of ε33, 1.2% in e33 and 0.3% in C33.", "In 12 nitride alloys, the standard deviation between two or three quasi-random arrangements was 0 to 8% in e33, 1 to 12% in d33f and 0 to 5% in ε33."], "phases": {"wurtzite": {"static_permittivity_33": {"r²SCAN+rVV10": 15.19, "r²SCAN": 15.2, "PBEsol": 16.09, "LDA": 15.8, "HSE06": 14.5}, "static_permittivity_11": {"r²SCAN+rVV10": 11.98, "r²SCAN": 12.03, "PBEsol": 12.62, "LDA": 12.33, "HSE06": 11.42}, "optical_permittivity_33": {"r²SCAN+rVV10": 6.17, "r²SCAN": 6.14, "PBEsol": 6.75, "LDA": 6.66, "HSE06": 5.7}, "optical_permittivity_11": {"r²SCAN+rVV10": 6.08, "r²SCAN": 6.05, "PBEsol": 6.62, "LDA": 6.55, "HSE06": 5.61}, "e33_C_per_m2": {"r²SCAN+rVV10": 1.87, "r²SCAN": 1.76, "PBEsol": 1.89, "LDA": 2.03, "HSE06": 1.76}, "e31_C_per_m2": {"r²SCAN+rVV10": -0.53, "r²SCAN": -0.5, "PBEsol": -0.54, "LDA": -0.57, "HSE06": -0.51}, "e15_C_per_m2": {"r²SCAN+rVV10": -0.39, "r²SCAN": -0.36, "PBEsol": -0.37, "LDA": -0.41, "HSE06": -0.34}, "d33_pm_per_V": {"r²SCAN+rVV10": 13.6, "r²SCAN": 12.6, "PBEsol": 15.0, "LDA": 15.4, "HSE06": 12.5}, "d31_pm_per_V": {"r²SCAN+rVV10": -5.3, "r²SCAN": -4.9, "PBEsol": -5.8, "LDA": -6.0, "HSE06": -4.9}, "d15_pm_per_V": {"r²SCAN+rVV10": -6.0, "r²SCAN": -5.4, "PBEsol": -6.0, "LDA": -6.3, "HSE06": -4.9}, "d33f_pm_per_V": {"r²SCAN+rVV10": 8.33, "r²SCAN": 7.84, "PBEsol": 8.98, "LDA": 9.18, "HSE06": 7.74}, "e31f_C_per_m2": {"r²SCAN+rVV10": -1.46, "r²SCAN": -1.36, "PBEsol": -1.51, "LDA": -1.63, "HSE06": -1.37}, "thickness_coupling_kt2_percent": {"r²SCAN+rVV10": 10.4, "r²SCAN": 9.3, "PBEsol": 10.6, "LDA": 11.7, "HSE06": 9.6}, "C33_GPa": {"r²SCAN+rVV10": 225, "r²SCAN": 224, "PBEsol": 210, "LDA": 221, "HSE06": 228}, "C11_GPa": {"r²SCAN+rVV10": 250, "r²SCAN": 249, "PBEsol": 239, "LDA": 252, "HSE06": 257}, "C12_GPa": {"r²SCAN+rVV10": 137, "r²SCAN": 132, "PBEsol": 130, "LDA": 140, "HSE06": 133}, "C13_GPa": {"r²SCAN+rVV10": 112, "r²SCAN": 109, "PBEsol": 108, "LDA": 115, "HSE06": 111}, "C44_GPa": {"r²SCAN+rVV10": 65, "r²SCAN": 66, "PBEsol": 62, "LDA": 64, "HSE06": 70}, "sound_speed_along_c_km_per_s": {"r²SCAN+rVV10": 6.78, "r²SCAN": 6.76, "PBEsol": 6.56, "LDA": 6.67, "HSE06": 6.81}, "gap_eV": {"r²SCAN+rVV10": 2.22, "r²SCAN": 2.23, "PBEsol": 1.78, "LDA": 1.92, "HSE06": 3.05}, "lattice_constants_A": {"r²SCAN+rVV10": [3.34, 5.245], "r²SCAN": [3.346, 5.264], "PBEsol": [3.34, 5.242], "LDA": [3.31, 5.19], "HSE06": [3.346, 5.258]}, "what_explains_them_in_r²SCAN+rVV10": {"c_over_a": 1.571, "mean_u": 0.3877, "least_and_most_buckling_of_a_column_A": [0.32, 0.7], "volume_per_cation_site_A3": 25.33, "density_g_per_cm3": 5.461, "by_element": {"Ga": {"coordination": 4.0, "bond_A": 1.965, "bader_charge_e": 1.63, "born_charge_11_33_e": [2.72, 2.8], "shift_against_N_pm_per_MV_per_cm": 0.32, "shift_against_N_pm_per_percent_of_strain": 0.81}, "La": {"coordination": 4.0, "bond_A": 2.333, "bader_charge_e": 1.83, "born_charge_11_33_e": [3.83, 4.0], "shift_against_N_pm_per_MV_per_cm": 0.55, "shift_against_N_pm_per_percent_of_strain": 1.81}, "Sc": {"coordination": 4.0, "bond_A": 2.091, "bader_charge_e": 1.89, "born_charge_11_33_e": [3.09, 3.38], "shift_against_N_pm_per_MV_per_cm": 0.56, "shift_against_N_pm_per_percent_of_strain": 2.7}, "N": {"coordination": 3.7, "bond_A": 1.999, "bader_charge_e": -1.71, "born_charge_11_33_e": [-2.91, -3.04]}}, "largest_shear_stress_that_the_held_shape_leaves_GPa": 0.7, "effective_polar_frequency_11_33_per_cm": [494, 419], "ions'_part_of_the_permittivity_33": {"linear": 9.02, "between fields of ±1 MV/cm": 9.02}, "with_the_ions_clamped": {"e33_C_per_m2": -0.88, "C33_GPa": 348}, "ions'_part_of_e33_C_per_m2": {"linear": 2.76, "between strains of ±0.5%": 2.76}}}}, "changes": {"from": "GaN with Sc on 25% of the cation sites, stress-free", "the wurtzite phase's static permittivity along c": {"r²SCAN+rVV10": 2.69, "r²SCAN": 2.63, "PBEsol": 2.88, "LDA": 2.98, "HSE06": 2.37, "methods_agree_on_the_sign": "yes"}, "the wurtzite phase's e33, in C/m²": {"r²SCAN+rVV10": 0.35, "r²SCAN": 0.33, "PBEsol": 0.41, "LDA": 0.45, "HSE06": 0.31, "methods_agree_on_the_sign": "yes"}, "the wurtzite phase's d33 with its plane clamped, in pm/V": {"r²SCAN+rVV10": 2.69, "r²SCAN": 2.54, "PBEsol": 3.2, "LDA": 3.31, "HSE06": 2.41, "methods_agree_on_the_sign": "yes"}, "the wurtzite phase's thickness coupling kt², in %": {"r²SCAN+rVV10": 3.2, "r²SCAN": 2.9, "PBEsol": 3.8, "LDA": 4.2, "HSE06": 2.9, "methods_agree_on_the_sign": "yes"}, "the wurtzite phase's C33, in GPa": {"r²SCAN+rVV10": -44, "r²SCAN": -46, "PBEsol": -46, "LDA": -48, "HSE06": -45, "methods_agree_on_the_sign": "yes"}}, "r²SCAN+rVV10_structure_of_the_wurtzite_phase": {"cell_A": [[10.019, 0.0, 0.0], [0.0, 11.569, 0.0], [0.0, 0.0, 10.491]], "fractional_positions": {"Ga": "0.0017 0.0033 0.9991; 0.1614 0.2461 0.0127; 0.0001 0.1585 0.2523; 0.1638 0.4030 0.2563; 0.9953 0.9962 0.4993; 0.1584 0.2429 0.4979; 0.9988 0.1473 0.7492; 0.9982 0.4919 0.0197; 0.1649 0.9243 0.2527; 0.9995 0.5019 0.5055; 0.1633 0.7532 0.5156; 0.9924 0.6729 0.7536; 0.1637 0.9189 0.7459; 0.3366 0.1734 0.2603; 0.5051 0.4098 0.2663; 0.5085 0.2440 0.5024; 0.3279 0.4950 0.0211; 0.4992 0.7643 0.9971; 0.5072 0.9242 0.2527; 0.5049 0.7567 0.5015; 0.4986 0.9174 0.7457; 0.8387 0.2398 0.0096; 0.6645 0.1631 0.2534; 0.6716 0.9968 0.5028; 0.8347 0.2342 0.4980; 0.6712 0.1535 0.7472; 0.8322 0.7644 0.9955; 0.8287 0.9275 0.2498; 0.6706 0.5060 0.5064; 0.8357 0.7542 0.5104; 0.6694 0.6870 0.7450; 0.8373 0.9179 0.7494", "La": "0.1783 0.4107 0.7600; 0.0052 0.6801 0.2475; 0.8357 0.4006 0.7439; 0.6524 0.5146 0.9927", "Sc": "0.1669 0.7532 0.9742; 0.3222 0.0005 0.0122; 0.4927 0.2494 0.9938; 0.3327 0.9951 0.4784; 0.3318 0.1519 0.7395; 0.4978 0.4167 0.7238; 0.3390 0.6802 0.2364; 0.3326 0.5045 0.4720; 0.3465 0.6705 0.7439; 0.6688 0.9989 0.9910; 0.8300 0.4044 0.2575; 0.6632 0.6788 0.2588", "N": "0.0004 0.9995 0.1887; 0.1662 0.2402 0.1998; 0.9990 0.1579 0.4366; 0.1534 0.4076 0.4469; 0.9996 0.9902 0.6853; 0.1539 0.2220 0.6797; 0.0014 0.1663 0.9406; 0.1641 0.4151 0.9833; 0.0045 0.4826 0.2049; 0.1893 0.7795 0.1659; 0.0003 0.6689 0.4684; 0.1494 0.9091 0.4386; 0.0052 0.5211 0.6885; 0.1610 0.7537 0.7088; 0.9839 0.6581 0.9509; 0.1571 0.9272 0.9303; 0.3355 0.0077 0.2197; 0.5021 0.2510 0.1990; 0.3352 0.1775 0.4474; 0.5147 0.4099 0.4555; 0.3321 0.9827 0.6791; 0.5126 0.2363 0.6888; 0.3180 0.1670 0.9415; 0.4612 0.4114 0.9223; 0.3348 0.4907 0.2164; 0.5043 0.7688 0.1829; 0.3316 0.6880 0.4404; 0.5168 0.9144 0.4378; 0.3443 0.5136 0.6631; 0.5108 0.7622 0.6845; 0.3478 0.6568 0.9514; 0.4876 0.9213 0.9330; 0.6647 0.0061 0.1914; 0.8334 0.2307 0.1959; 0.6675 0.1599 0.4403; 0.8331 0.4108 0.4665; 0.6671 0.9922 0.6931; 0.8364 0.2086 0.6784; 0.6753 0.1719 0.9343; 0.8451 0.4030 0.9740; 0.6587 0.5025 0.2179; 0.8146 0.7736 0.1792; 0.6718 0.6703 0.4560; 0.8331 0.9160 0.4396; 0.6573 0.5245 0.6993; 0.8361 0.7585 0.6947; 0.6659 0.7071 0.9291; 0.8477 0.9222 0.9346"}}, "run_times": ["one phase's search with PET-MAD, and its r²SCAN+rVV10 relaxations in our DFT code, 2 runs (96 atoms): 248 to 251 s each on 8 vCPUs (AMD EPYC).", "r²SCAN+rVV10 relaxations and responses to fields and strains, for 1 phase, in our DFT code (96 atoms): 170 s on one H100.", "the phases relaxed again in r²SCAN, in our DFT code, with steps from PET-MAD (96 atoms): 93 s on 8 vCPUs (AMD EPYC).", "r²SCAN relaxations and responses to fields and strains, for 1 phase, in our DFT code (96 atoms): 99 s on one H200.", "the phases relaxed again in PBEsol, in our DFT code, with steps from PET-MAD (96 atoms): 70 s on 8 vCPUs (AMD EPYC).", "PBEsol relaxations and responses to fields and strains, for 1 phase, in our DFT code (96 atoms): 82 s on one H200.", "the phases relaxed again in LDA, in our DFT code, with steps from PET-MAD (96 atoms): 82 s on 8 vCPUs (AMD EPYC).", "LDA relaxations and responses to fields and strains, for 1 phase, in our DFT code (96 atoms): 82 s on one H200.", "HSE06 relaxations and responses to fields and strains, for 1 phase, in our DFT code (96 atoms): 240 s on one H200."]}